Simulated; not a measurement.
{"formula": "CsLiYBr5", "space_group": "C2/c", "property": "orbital make-up of the electronic states", "method": {"name": "r²SCAN+rVV10, with Löwdin's projections of the states", "program": "our DFT code", "known_error": "In our tests on 61 crystals, our DFT code and VASP agreed within 0.05 eV on a centre and 1 point on a share nine times in ten, but another choice of orbitals often changes a share by 10 to 60% of itself, and typically moves a centre by 0.1 eV, or by 0.3 for an early metal's d and 0.7 for a metal's p."}, "notes": ["Our DFT code projects the states on free atoms' orbitals, made orthogonal by Löwdin's method, and our own script averages over energy, so counts and shares are approximate.", "A shell's centre is the mean energy of the middle 80% of its filled states, over all its element's atoms, and its marks are the means around their 10% and 90% points. Its count includes its share of the bonds, so a formally empty shell has one too.", "Energies are from the valence-band top, and states are counted down to −17 eV. A shell may have gaps between its marks, so its centre is a mean and needn't be a level. Weight in a distant band can pull a mark far out, and the centre too.", "The shares of the highest filled and the lowest empty state are means over any states that are degenerate with them. Those within 0.3 eV can differ, since a flatter band nearby can outweigh that state.", "The rest of the states lies in shells that aren't named, such as most elements' outer s, or in no orbital, as between the atoms. Most metals' empty p shells aren't projected on, so their neighbours' counts and shares take in part of that weight.", "The empty d shell of Cs isn't projected on, so the other atoms' shares take in part of that weight.", "The d shell of Y is wide enough to take in part of the neighbours' states, so its weight in the filled states can be too high.", "These states are calculated without spin–orbit coupling, which would split Br 4p and Cs 5p.", "The remaining notes are on the crystal's structure and ground state.", "The gap of a halide in r²SCAN+rVV10 is typically 25 to 35% too narrow, by our tests."], "values": {"filled_shells": {"Cs 5p": {"electrons_per_atom": 6.0, "centre_eV": -6.12, "lower_mark_eV": -6.2, "upper_mark_eV": -6.0}, "Y 4d": {"electrons_per_atom": 1.7, "centre_eV": null, "lower_mark_eV": null, "upper_mark_eV": -0.8}, "Br 4p": {"electrons_per_atom": 5.5, "centre_eV": -1.01, "lower_mark_eV": -2.1, "upper_mark_eV": -0.2}}, "shares_within_0.3_eV_of_the_valence_band_top_percent": {"Br 4p": 98, "the rest": 2}, "shares_within_0.3_eV_of_the_conduction_band_bottom_percent": {"Y 4d": 87, "Br 4p": 7, "the rest": 6}, "shares_of_the_highest_filled_state_percent": {"Br 4p": 98, "the rest": 1}, "shares_of_the_lowest_empty_state_percent": {"Y 4d": 89, "Br 4p": 5, "the rest": 6}}, "structure": {"cell": {"a": 9.21, "b": 12.642, "c": 10.384, "beta": 109.91}, "sites": [["Cs", "4e", 0, 0.3538, 0.25], ["Li", "4e", 0, 0.6889, 0.25], ["Y", "4a", 0, 0, 0], ["Br", "4e", 0, 0.0766, 0.25], ["Br", "8f", 0.105, 0.2007, 0.6005], ["Br", "8f", 0.198, 0.4245, 0.9412]], "relaxed_in": "r²SCAN+rVV10", "starting_structure": "a calculated one from the Alexandria database"}, "ground_state": {"method": "r²SCAN+rVV10", "program": "our DFT code", "energy_above_hull_meV_per_atom": 52, "magnetic_order": "none"}, "notes_on_the_results": {"notes": ["Part of Y 4d lies far down, among the s bands, which pull its lower mark down to −12.7 eV, and can pull its centre too, which comes out at −2.72 eV, so neither is given as a value.", "The highest energy at which Cs 5p holds most of the states is −6.06 eV, and the next band begins 2.90 eV above that."]}, "run_times": {"this_property": ["Our DFT code, r²SCAN+rVV10 single point with density of states (16 atoms, 48 k-points, 384-point k-mesh for the density of states): 58 s on 16 vCPUs (Intel Xeon)."]}}